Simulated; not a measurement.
{"formula": "NaCaMn2(HPO4)2(PO4)", "space_group": "C2/c", "property": "relaxed structure and formation energy", "method": {"name": "r²SCAN+U (U = 1.7 eV on Mn)", "program": "dft", "known_error": "On oxides and halides with a U in our tests, it missed measured formation enthalpies by 0.03 eV per atom and volumes by 1% on average. Its competing phases and elements may have used one too. Put on one zero, their energies agreed within 0.13 meV per atom in nine of ten, but about one magnetic run in fifty ended in another state."}, "notes": ["A learned potential took the relaxation's first steps, and DFT finished it. No distortion of lower symmetry was looked for, except any that an order of spins or orbitals brings, so the crystal may be unstable against one.", "The hull is built from a list of measured and predicted phases of these elements, in the same method. Most of those were relaxed by a learned potential and then loosely by DFT, which in a few left the potential's cell as it was.", "The energies of the metals with a U, and of O₂, F₂ and Cl₂, each have a shift that is fitted to measured formation enthalpies.", "A label such as P1 counts that element's sites, in the structure's order.", "Our list of phases has no other structure of this formula, so none was compared.", "Its gap is called direct or indirect in the zone of the magnetic cell, which is twice as large as the crystal's primitive cell and folds its bands.", "In our tests on oxides of divalent Mn or Ni, the gap in r²SCAN with a U was mostly too narrow, by up to 1.8 eV.", "r²SCAN+U can choose the wrong magnetic order, or give one to a crystal that really has none."], "values": {"formation_energy_eV_per_atom": -2.453, "energy_above_hull_meV_per_atom": 0, "band_gap_eV": 4.26, "gap_is_direct": false, "least_direct_gap_eV": 4.31, "density_g_per_cm3": 3.23, "volume_Å3_per_atom": 11.27, "magnetic_order": "antiferromagnetic", "kind_of_order_is_decided_in_this_method": true, "net_moment_μB_per_formula_unit": 0.0, "dimensions_of_bonding": 3, "is_polar": false, "nearest_neighbours_Å": {"H–O": 1.03, "P–O": 1.52, "Mn–O": 2.16, "Ca–O": 2.34, "Na–O": 2.35}, "neighbours": {"Na": "8 O (6 at 2.35 to 2.63 and 2 at 2.97 Å) [2 more O at 3.30 Å]", "Ca": "6 O (2 at 2.34, 2 at 2.35 and 2 at 2.42 Å) [2 more O at 3.21 Å]", "Mn": "6 O at 2.16 to 2.23 Å [MnO₆ octahedron, angles 81 to 113°]", "H": "1 O at 1.03 Å, facing 1 O at 1.51 Å (O–H···O 175°)", "P1 and P2": "4 O at 1.52 to 1.61 Å", "O1": "1 P at 1.55 Å, 1 Mn at 2.19 Å, 1 Ca at 2.35 Å and 1 Na at 2.63 Å", "O2": "1 H at 1.51 Å (bonded to another atom), 1 P at 1.55 Å and 1 Mn at 2.16 Å (P–O–Mn 125°)", "O3": "1 P at 1.52 Å, 1 Mn at 2.16 Å and 2 Na at 2.35 and 2.59 Å", "O4": "1 H at 1.03 Å, 1 P at 1.61 Å and 1 Ca at 2.42 Å", "O5": "1 P at 1.53 Å, 1 Mn at 2.17 Å and 1 Ca at 2.34 Å", "O6": "1 P at 1.52 Å, 2 Mn at 2.20 and 2.23 Å and 1 Na at 2.97 Å"}, "shortest_distances_of_other_pairs_Å": {"Na–Mn": 3.19, "Mn–Mn": 3.19, "Na–P": 3.21, "Ca–Mn": 3.48, "Na–Na": 3.6}, "lowest_mixture_of_other_formulas": [{"formula": "NaMn3(HPO4)2(PO4)", "space_group": "C2/c", "share_of_atoms": 0.5, "formation_energy_eV_per_atom": -2.282, "structure_is_from": "the Materials Project"}, {"formula": "CaHPO4", "space_group": "P1", "share_of_atoms": 0.333, "formation_energy_eV_per_atom": -2.676, "structure_is_from": "the Materials Project"}, {"formula": "NaMnPO4", "space_group": "Pnma", "share_of_atoms": 0.167, "formation_energy_eV_per_atom": -2.485, "structure_is_from": "the Materials Project"}], "energy_above_that_mixture_meV_per_atom": -5}, "measured": ["Measured at an unlisted temperature: a = 12.543 Å, b = 12.432 Å, c = 6.712 Å and β = 115.33° (Cooper et al., The Canadian Mineralogist, 2009; COD 9013797). The relaxed volume is 0.1% larger. In the measured cell, the relaxed fractional coordinates put every atom within 0.11 Å of its measured place.", "Measured: volume 11.26 Å³/atom (diffraction)."], "structure": {"cell": {"a": 12.523, "b": 12.452, "c": 6.719, "beta": 115.32}, "sites": [["Na", "4e", 0, 0.052, 0.25], ["Ca", "4e", 0, 0.7131, 0.25], ["Mn", "8f", 0.2184, 0.1631, 0.6408], ["H", "8f", 0.1265, 0.5006, 0.8008], ["P", "4e", 0, 0.3099, 0.25], ["P", "8f", 0.2133, 0.1038, 0.1149], ["O", "8f", 0.0451, 0.2373, 0.4565], ["O", "8f", 0.0984, 0.3821, 0.2411], ["O", "8f", 0.1487, 0.0021, 0.5939], ["O", "8f", 0.1527, 0.4223, 0.8402], ["O", "8f", 0.1601, 0.1691, 0.902], ["O", "8f", 0.2171, 0.1704, 0.3082]], "relaxed_in": "r²SCAN+U (U = 1.7 eV on Mn)", "before_relaxation": {"source": "a measured one from the Crystallography Open Database", "space_group": "C2/c", "cell": {"a": 12.543, "b": 12.432, "c": 6.712, "beta": 115.33}, "sites": [["Na", "4e", 0, 0.0439, 0.25], ["Ca", "4e", 0, 0.7112, 0.25], ["Mn", "8f", 0.2176, 0.1631, 0.6393], ["H", "8f", 0.128, 0.497, 0.805], ["P", "4e", 0, 0.31, 0.25], ["P", "8f", 0.2142, 0.104, 0.1152], ["O", "8f", 0.0452, 0.2384, 0.4561], ["O", "8f", 0.098, 0.3824, 0.2399], ["O", "8f", 0.1499, 0.002, 0.5958], ["O", "8f", 0.1528, 0.422, 0.8401], ["O", "8f", 0.1597, 0.1683, 0.9014], ["O", "8f", 0.2178, 0.1711, 0.3081]]}}, "notes_on_the_results": {"notes": ["Through its 8 O, Na shares faces with 2 Mn, edges with 2 Na and 3 P, and corners with 2 Ca, 4 Mn and 2 P. Through its 6 O, Ca shares edges with 2 Mn, and corners with 2 Na and 6 P. Through its 6 O, Mn shares a face with 1 Na, edges with 1 Ca and 1 Mn, and corners with 2 Na and 6 P. Through its 4 O, P1 shares an edge with 1 Na, and corners with 2 Ca and 4 Mn. Through its 4 O, P2 shares an edge with 1 Na, and corners with 1 Na, 2 Ca and 4 Mn.", "The formation energy is relative to bcc Na, fcc Ca, Mn's fitted energy, H₂ molecules, black P (measured enthalpies usually start from red P or else from white P, which lies higher) and O₂'s fitted energy.", "The relaxed crystal is itself among the listed phases, one from the Materials Project, and the Materials Project or the COD lists a sample in its space group.", "Occupations of the d shells' natural orbitals, out of 1 for each spin, with U = 1.7 eV on Mn: Mn, majority 1.00 × 3, 0.99 × 2 and minority 0.08 × 2, 0.03, 0.02 × 2."]}, "run_times": {"relaxation_and_ground_state": ["The learned potential PET-OMat, first guess at the structure, which DFT may not use (42 atoms): 15 s on 4 vCPUs (AMD EPYC).", "r²SCAN+U single point, 16 runs (spin-polarised): from 13 s (42 atoms, 24 k-points, light settings) to 96 s (42 atoms, 96 k-points) on 16 vCPUs (AMD EPYC), summing to 8.3 min.", "r²SCAN+U relaxation (42 atoms, 24 k-points, spin-polarised, 8 steps): 36 s on 16 vCPUs (AMD EPYC).", "r²SCAN+U single point with band energies, 2 runs (84 atoms, 48 k-points, spin-polarised): 1.9 min (bands at 21 k-points) and 3.5 min (bands at 55 k-points) on 16 vCPUs (AMD EPYC).", "Together these used 3.8 vCPU-hours."]}}